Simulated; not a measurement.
{"formula": "HoOCl", "space_group": "P4/nmm", "property": "lattice thermal conductivity", "of": {"temperature_K": 300}, "method": {"name": "the phonons' Boltzmann equation with three-phonon, four-phonon and isotope scattering, and wave-like tunnelling between branches, on forces from r²SCAN", "program": "Our DFT code, phono3py 4.13 and FourPhonon 1.3, with our own scripts for the force constants", "known_error": "In our test of r²SCAN near 300 K on 44 crystals that are bonded in three dimensions, it lay typically 13% above single crystals' measured values and 50% above polycrystals', and one in ten was off by a factor of 2."}, "notes": ["The conductivity is a mean over directions, for the perfect lattice as it is at 0 K, whether or not that survives to this temperature.", "The force constants were fitted to the forces in 108 randomly displaced supercells, with Born charges found by perturbation theory in our DFT code with r²SCAN.", "The strongest bonds set the cubic forces' share, which says little of a loosely held atom.", "The carriers' medians are weighted by the heat that each mode carries, and that of the free path needn't be the product of the other two. These medians follow whichever modes still carry the heat, so more scattering can raise them.", "The carriers' speed along a direction is only its part that way, and the figures that name no direction are of the mean.", "Branches are counted from the lowest at each wavevector.", "The phonons' mesh has 2,025 wavevectors, and a listed mode's share of the heat is that of all its equivalent wavevectors together. The modes nearest Γ also stand for the longer waves that the mesh misses, so their shares, and those of the lowest frequencies, depend on the mesh.", "Tunnelling between branches is in the conductivity, and is left out of the shares of the heat and of the medians.", "The 4f levels of Ho, which scatter phonons and hold heat in a real crystal, are left out.", "Wavevectors q are in the reciprocal axes of the conventional cell.", "Our tests of these vibrations against measurement had no crystal with a partly filled 4f shell in the core.", "The remaining notes are on the crystal's structure and ground state.", "A real form can lie above another if it is made at high pressure or temperature. DFT can also misrank two forms, as r²SCAN puts rutile above anatase, and hcp Co above bcc.", "Ho is calculated as trivalent, with its 4f electrons held in the core, so their moment and levels are left out. Its PAW file is pslibrary's, regenerated with an added f projector that was set by agreement with VASP.", "The gap in r²SCAN is usually too narrow, but the 4f levels that are left out, above all Pr's and Tb's, can really lie inside a wide gap, and make the real one narrower still."], "caution": "Some of these results are doubtful; see the notes after them.", "values": {"conductivity_W_per_m_K": 5.2, "conductivity_by_axis_W_per_m_K": {"a": 7.1, "b": 7.1, "c": 1.4}, "isotopically_pure_conductivity_W_per_m_K": 5.2, "conductivity_in_100_nm_grains_W_per_m_K": 4.3, "conductivity_by_axis_within_one_100_nm_grain_W_per_m_K": {"a": 5.9, "b": 5.9, "c": 1.1}, "frequency_below_which_heat_is_carried_in_100_nm_grains_cm-1": {"50%": 107, "90%": 447}, "percent_of_heat_by_the_lowest_three_branches_in_100_nm_grains": 50, "lattice_thermal_diffusivity_mm2_per_s": 2.4, "isochoric_heat_capacity_MJ_per_m3_K": 2.15, "heat_carriers": {"median_free_path_nm": 8.8, "median_speed_km_per_s": 2.6, "median_lifetime_ps": 4.0, "percent_of_heat_capacity_that_carries_half_the_heat": 6.4}, "heat_carriers_along_the_best_direction": {"median_speed_km_per_s": 2.2, "median_lifetime_ps": 4.0, "percent_of_heat_capacity_that_carries_half_the_heat": 3.7}, "heat_carriers_along_the_worst_direction": {"median_speed_km_per_s": 1.4, "median_lifetime_ps": 3.4, "percent_of_heat_capacity_that_carries_half_the_heat": 1.4}, "frequency_below_which_heat_is_carried_cm-1": {"50%": 84, "90%": 440}, "percent_of_heat_by_frequency_cm-1": {"0 to 50": 27, "50 to 100": 29, "100 to 150": 13, "150 to 200": 10, "200 to 250": 0, "250 to 300": 0, "300 to 350": 0, "350 to 400": 5, "400 to 450": 10, "450 to 500": 5, "over 500": 3}, "percent_of_heat_by_branch": {"1": 15, "2": 23, "3": 18, "4": 2, "5": 2, "6": 3, "7 to 18": 36}, "modes_that_carry_the_most_heat": [{"branch": 3, "at": "q = (1/15, 0, 0)", "equivalent_wavevectors": 4, "frequency_cm-1": 29, "speed_km_per_s": 4.9, "lifetime_ps": 46, "percent_of_heat": 3.4}, {"branch": 2, "at": "q = (1/15, 1/15, 0)", "equivalent_wavevectors": 4, "frequency_cm-1": 24, "speed_km_per_s": 2.9, "lifetime_ps": 120, "percent_of_heat": 2.6}, {"branch": 2, "at": "q = (1/15, 0, 0)", "equivalent_wavevectors": 4, "frequency_cm-1": 18, "speed_km_per_s": 3.1, "lifetime_ps": 53, "percent_of_heat": 1.6}, {"branch": 3, "at": "q = (1/15, 0, 1/9)", "equivalent_wavevectors": 8, "frequency_cm-1": 34, "speed_km_per_s": 4.4, "lifetime_ps": 16, "percent_of_heat": 1.6}, {"branch": 2, "at": "q = (1/15, 1/15, 1/9)", "equivalent_wavevectors": 8, "frequency_cm-1": 27, "speed_km_per_s": 2.7, "lifetime_ps": 32, "percent_of_heat": 1.1}, {"branch": 2, "at": "q = (1/15, 0, 1/9)", "equivalent_wavevectors": 8, "frequency_cm-1": 22, "speed_km_per_s": 2.8, "lifetime_ps": 25, "percent_of_heat": 1.1}, {"branch": 2, "at": "q = (2/15, 1/15, 1/9)", "equivalent_wavevectors": 16, "frequency_cm-1": 40, "speed_km_per_s": 2.8, "lifetime_ps": 17, "percent_of_heat": 1.0}, {"branch": 3, "at": "q = (1/15, 1/15, 1/9)", "equivalent_wavevectors": 8, "frequency_cm-1": 45, "speed_km_per_s": 4.5, "lifetime_ps": 9.5, "percent_of_heat": 0.9}], "heat_capacity_weighted_anharmonic_linewidth_percent_of_frequency": 2.4, "cubic_forces_at_classical_thermal_displacements_percent_of_harmonic": 13, "four_phonon_percent_of_heat_carrying_phonons_scattering": 11, "tunnelling_percent_of_conductivity": 3}, "structure": {"origin_choice": 2, "cell": {"a": 3.851, "c": 6.69}, "sites": [["Ho", "2c", 0.25, 0.25, 0.1661], ["O", "2a", 0.75, 0.25, 0], ["Cl", "2c", 0.25, 0.25, 0.6309]], "relaxed_in": "r²SCAN", "starting_structure": "a measured one from the Crystallography Open Database"}, "ground_state": {"method": "r²SCAN", "program": "our DFT code", "energy_above_hull_meV_per_atom": 24, "magnetic_order_without_4f_moments": "none"}, "notes_on_the_results": {"notes": ["The conductivity would be 14% higher without four-phonon scattering, and 3% lower in the relaxation-time approximation.", "Our own correction for the longest sound waves, which phono3py's mesh samples poorly, gives 6% of the conductivity.", "The grains' walls are taken to scatter every phonon. The conductivity in grains includes 0.18 W/(m K) of tunnelling, which was calculated again with the walls' scattering added to the modes' widths. The values by axis within one grain include tunnelling.", "Tunnelling isn't calculated again for the mean values without four-phonon scattering and with one isotope of each element, but is held at 0.18 W/(m K).", "By the fitted force constants, the lowest optical mode at Γ is 97 cm⁻¹, moving the atoms mostly perpendicular to c, with 83% of its kinetic energy on Cl and 17% on Ho; and the lowest mode of the waves that double the cell, at Z, is 36 cm⁻¹, moving the atoms mostly perpendicular to c, with 92% of its kinetic energy on Ho. Under 40 cm⁻¹ the fit can be off by tens of cm⁻¹, and can hide a weak instability. A mode can be low because its atoms are heavy, so these shares needn't show which atom is held most loosely.", "A separate calculation of its harmonic spectrum, by frozen waves, found no imaginary mode at its own wavevectors.", "The remaining notes are on the crystal's structure and ground state.", "The crystal lies 24 meV per atom above another structure of this formula, one built by analogy with a form of DyOCl, in space group R-3m."]}, "run_times": {"this_property": ["Drawing of randomly displaced supercells: 1 s on 4 vCPUs (AMD EPYC).", "Our DFT code, r²SCAN single point, 112 runs: from 7 s (18 atoms, 12 k-points) to 23 s (30 atoms, 12 k-points) on 4 vCPUs (AMD EPYC), summing to 27 min.", "Our DFT code, r²SCAN DFPT permittivity and Born charges with their ground state (6 atoms, 100 k-points, 400-point k-mesh for the field's response in a reduced basis, 1,152-point k-mesh for the sum of the electric susceptibility): 51 s on 4 vCPUs (AMD EPYC).", "phono3py and FourPhonon, phonon Boltzmann transport with three-phonon scattering and randomly sampled four-phonon processes, after a fit of force constants to given forces (6 atoms, 2,025 three-phonon q-points): 4.3 min on 16 vCPUs (AMD EPYC).", "Together these used 3.0 vCPU-hours."]}}